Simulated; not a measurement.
{"formula": "C10H6Br2", "space_group": "Pnma", "property": "electric field gradients and quadrupole couplings", "method": {"name": "r²SCAN+rVV10", "program": "dft", "known_error": "In our tests on 74 crystals, 83 quadrupole couplings of various elements lay typically 10% from the measured ones, and within 25% four times in five, though small ones can be far off."}, "notes": ["The gradients are for atoms at rest. Vzz is the tensor's principal value of largest size. A coupling is the size of eQVzz/h, for the isotope's tabulated quadrupole moment Q (Stone, IAEA, INDC(NDS)-0833, 2021). A site's number counts its element's sites in the structure's order.", "Our tests had no ²H. Where water or a CH₃, NH₃ or NH₄ group turns, a measured coupling is an average, and can be far smaller."], "caution": "The crystal's structure or ground state is in some doubt; see the notes after the results.", "values": {"sites": {"C1": {"Vzz_1e21_V_per_m2": 2.57, "asymmetry": 0.27}, "C2": {"Vzz_1e21_V_per_m2": 4.04, "asymmetry": 0.05}, "C3": {"Vzz_1e21_V_per_m2": 3.13, "asymmetry": 0.6}, "C4": {"Vzz_1e21_V_per_m2": 1.81, "asymmetry": 0.76}, "C5": {"Vzz_1e21_V_per_m2": 3.98, "asymmetry": 0.08}, "C6": {"Vzz_1e21_V_per_m2": 2.63, "asymmetry": 0.07}, "H1": {"Vzz_1e21_V_per_m2": 2.8, "asymmetry": 0.05, "isotope": "2H", "quadrupole_coupling_size_MHz": 0.194, "highest_NQR_line_MHz": 0.148}, "H2": {"Vzz_1e21_V_per_m2": 2.94, "asymmetry": 0.05, "isotope": "2H", "quadrupole_coupling_size_MHz": 0.203, "highest_NQR_line_MHz": 0.155}, "H3": {"Vzz_1e21_V_per_m2": 2.75, "asymmetry": 0.06, "isotope": "2H", "quadrupole_coupling_size_MHz": 0.19, "highest_NQR_line_MHz": 0.145}, "H4": {"Vzz_1e21_V_per_m2": 2.82, "asymmetry": 0.09, "isotope": "2H", "quadrupole_coupling_size_MHz": 0.195, "highest_NQR_line_MHz": 0.151}, "Br": {"Vzz_1e21_V_per_m2": 74.4, "asymmetry": 0.06, "Vzz_axis": "towards a neighbouring C", "isotope": "79Br", "quadrupole_coupling_size_MHz": 556, "highest_NQR_line_MHz": 278}}}, "structure": {"cell": {"a": 8.208, "b": 15.071, "c": 7.132}, "sites": [["C", "4c", 0.0297, 0.25, 0.183], ["C", "4c", 0.2857, 0.25, 0.8513], ["C", "8d", 0.0722, 0.1753, 0.2882], ["C", "8d", 0.1411, 0.2005, 0.4603], ["C", "8d", 0.1947, 0.1443, 0.6008], ["C", "8d", 0.2411, 0.6661, 0.2752], ["H", "4c", 0.3344, 0.25, 0.9927], ["H", "4c", 0.475, 0.25, 0.4546], ["H", "8d", 0.1838, 0.0738, 0.5702], ["H", "8d", 0.2085, 0.6105, 0.3645], ["Br", "8d", 0.037, 0.0582, 0.2081]], "relaxed_in": "r²SCAN+rVV10", "starting_structure": "a measured one from the Crystallography Open Database"}, "ground_state": {"method": "r²SCAN+rVV10", "program": "dft", "energy_above_hull_meV_per_atom": 245, "magnetic_order": "none"}, "notes_on_the_results": {"notes": ["Among the atoms of Br, Vzz lies along 4 different directions.", "By Löwdin's projections, Br's p orbital along the axis of Vzz holds 1.20 electrons, and the two across it 1.94 each on average. These counts move charge from anions to cations, so they compare only between sites with like neighbours, and to about 0.03 electron. In our tests such counts followed large changes of a gradient, but not always those of about 10%.", "The remaining notes are on the crystal's structure and ground state.", "In our tests on crystals of molecules, so narrow a gap in r²SCAN+rVV10 was typically 25 to 40% narrower than HSE06's, which may itself be too narrow."]}, "run_times": {"this_property": ["r²SCAN+rVV10 single point with electric field gradients (72 atoms, 48 k-points): 32 s on 16 vCPUs (Intel Xeon).", "r²SCAN+rVV10 single point (72 atoms, 48 k-points): 49 s on 16 vCPUs (Intel Xeon).", "Together these used 22 vCPU-minutes."]}}